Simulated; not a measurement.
{"formula": "Fe3O4", "space_group": "Fd-3m", "property": "the elastic constants, and the bulk, shear and Young's moduli", "method": {"name": "small strains, starting from the crystal as relaxed in BEEF-vdW", "program": "VASP 6.6.1", "run_in": "BEEF-vdW", "as_run": ["VASP strained the relaxed crystal, in BEEF-vdW."], "in_general": "The cell is strained slightly along each independent direction, its atoms are relaxed, and the elastic constants are read from the stresses, in the ground state's own method and magnetic order. The moduli are Hill's means for a dense polycrystal at 0 K. They say how a perfect crystal gives at first, and nothing of when it yields or breaks. Our DFT code, VASP or ABINIT gives the forces and stresses, and our own scripts fit the constants to them. Outside our DFT code they also relax the atoms, and they correct VASP's stress for its cutoff.", "caveats": ["The ground state's runs didn't search the filling of the open d or f shell, so a state of lower energy, perhaps with a gap, may have been missed."]}, "notes": ["VASP strained the relaxed crystal, in BEEF-vdW."], "structure": {"origin_choice": 2, "cell": {"a": 8.451}, "sites": [["Fe", "8a", 0.125, 0.125, 0.125], ["Fe", "16d", 0.5, 0.5, 0.5], ["O", "32e", 0.2546, 0.2546, 0.2546]], "relaxed_in": "BEEF-vdW", "starting_structure": "a measured one from the Crystallography Open Database"}, "values": {"bulk_modulus_in_GPa": 162, "shear_modulus_in_GPa": 52, "Young's_modulus_in_GPa": 142}, "notes_on_the_results": {"notes": ["Elastic constants in GPa (atoms relaxed under strains of about 2%): C₁₁ = 222, C₁₂ = 132, C₄₄ = 57.7.", "A polycrystal, by Hill's mean: bulk modulus 162 GPa, shear modulus 52.3 GPa, Young's modulus 142 GPa, Poisson's ratio 0.35."]}, "run_times": {"this_calculation": ["The learned potential PET-OMat, finite-difference Hessian to precondition DFT's relaxation, 3 runs (14 atoms): 8 s each on 4 vCPUs (Intel Xeon), summing to 24 s.", "VASP, BEEF-vdW relaxation in a fixed cell for the elastic constants, 3 runs (14 atoms, 10×10×10 k-mesh, spin-polarised): from 14 min (3 steps) to 2.2 h (7 steps) on 16 vCPUs (AMD EPYC), summing to 4.0 h.", "Together these used 65 vCPU-hours."]}}